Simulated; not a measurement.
{"formula": "EuIrGe3", "space_group": "I4mm", "property": "orbital make-up of the electronic states", "method": {"name": "r²SCAN, with Löwdin's projections of the states", "program": "our DFT code", "known_error": "In our tests on 61 crystals, our DFT code and VASP agreed within 0.05 eV on a centre and 1 point on a share nine times in ten, but another choice of orbitals often changes a share by 10 to 60% of itself, and typically moves a centre by 0.1 eV, or by 0.3 for an early metal's d and 0.7 for a metal's p."}, "notes": ["Our DFT code projects the states on free atoms' orbitals, made orthogonal by Löwdin's method, and our own script averages over energy, so counts and shares are approximate.", "A shell's centre is the mean energy of the middle 80% of its filled states, over all its element's atoms, and its marks are the means around their 10% and 90% points. Its count includes its share of the bonds, so a formally empty shell has one too.", "Energies are from the Fermi level, and states are counted down to −12 eV, or −17 for Eu 5d, Ge 4s and Ge 4p. A shell may have gaps between its marks, so its centre is a mean and needn't be a level. Weight in a distant band can pull a mark far out, and the centre too.", "Densities of states are of both spins, and are converged to about 5%, except beside narrow peaks and in dips. Those at the Fermi level are averaged over about 0.1 eV, so beside a steep edge they take in its tail.", "The rest of the states lies in shells that aren't named, such as most elements' outer s, or in no orbital, as between the atoms. Most metals' empty p shells aren't projected on, so their neighbours' counts and shares take in part of that weight.", "The d shell of Eu is wide enough to take in part of the neighbours' states, so its weight in the filled states and at the Fermi level can be too high.", "These states are calculated without spin–orbit coupling, which would split Eu 4f and Ir 5d.", "The remaining notes are on the crystal's structure and ground state.", "r²SCAN puts Eu's filled 4f levels too high, which narrows the gap of a compound of divalent Eu or closes it, and its volume can be 5% too small.", "r²SCAN can choose the wrong magnetic order in a metal."], "values": {"filled_shells": {"Eu 5d": {"electrons_per_atom": 1.8, "centre_eV": -3.67, "lower_mark_eV": -9.8, "upper_mark_eV": -0.6}, "Eu 4f": {"electrons_per_atom": 6.8, "centre_eV": -0.41, "lower_mark_eV": -0.6, "upper_mark_eV": -0.3}, "Ir 5d": {"electrons_per_atom": 8.1, "centre_eV": -3.24, "lower_mark_eV": -5.5, "upper_mark_eV": -1.3}, "Ge 4s": {"electrons_per_atom": 1.4, "centre_eV": -8.66, "lower_mark_eV": -11.5, "upper_mark_eV": -3.1}, "Ge 4p": {"electrons_per_atom": 2.6, "centre_eV": -3.56, "lower_mark_eV": -8.0, "upper_mark_eV": -0.9}}, "states_at_the_fermi_level_per_eV_per_atom": 0.46, "mean_states_per_eV_per_atom_in_ranges_from_the_fermi_level": {"−1.5 to 0 eV": 1.34, "−0.3 to 0 eV": 1.06, "0 to 0.3 eV": 0.38, "0 to 1.5 eV": 0.3}, "shares_at_the_fermi_level_percent": {"Eu 4f": 39, "Ge 4p": 27, "Ir 5d": 15, "Eu 5d": 10, "Ge 4s": 6, "the rest": 4}, "states_at_the_fermi_level_per_eV_per_atom_of_its_element": {"Eu 5d": 0.22, "Eu 4f": 0.88, "Ir 5d": 0.34, "Ge 4s": 0.044, "Ge 4p": 0.21}}, "structure": {"cell": {"a": 4.426, "c": 10.055}, "sites": [["Eu", "2a", 0, 0, 0], ["Ir", "2a", 0, 0, 0.346], ["Ge", "2a", 0, 0, 0.5831], ["Ge", "4b", 0, 0.5, 0.2414]], "relaxed_in": "r²SCAN", "starting_structure": "a calculated one from the Materials Project"}, "ground_state": {"method": "r²SCAN", "program": "our DFT code", "energy_above_hull_meV_per_atom": 0, "magnetic_order": "antiferromagnetic"}, "notes_on_the_results": {"notes": ["Within 1.5 eV of the Fermi level the density of states, per eV and atom and averaged over about 0.1 eV, is highest (4.23) at −0.40 eV. It stays above half of that from −0.58 to −0.23 eV. Within 1.5 eV of the Fermi level it is lowest (0.16) at the upper end of that range.", "The remaining notes are on the crystal's structure and ground state.", "Spin–orbit coupling takes the ground state's density of states at the Fermi level from 0.46 to 0.58 per eV per atom."]}, "run_times": {"this_property": ["Our DFT code, r²SCAN single point with density of states (10 atoms, 9×9×9 k-mesh, 16×16×16 k-mesh for the density of states, spin-polarised): 7.1 min on 16 vCPUs (AMD EPYC)."]}}